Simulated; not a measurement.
{"formula": "LiScCoSb", "space_group": "F-43m", "property": "Bader charges", "method": {"name": "r²SCAN, with Bader's analysis of the density", "program": "our DFT code", "known_error": "In our tests on over 100 crystals, our DFT code's and VASP's mean charges of an element differed by 0.01 e in the median, and by about 0.3 e at most, in perchlorates, where our DFT code's match a calculation with all the electrons."}, "notes": ["A Bader charge is not an oxidation state: in a salt it's usually smaller, and in an alloy it also counts how the atoms share the space.", "Our own script averages the atoms' charges, and gives any maximum of the density on a bond between two like atoms of a non-metal or metalloid to those atoms.", "The values leave out spin–orbit coupling.", "The remaining notes are on the crystal's structure and ground state.", "r²SCAN puts the magnetic metals Cr, Fe and Co too low in energy beside many of their compounds, so one that has been made can seem unstable, most of all where that element is among its competing phases."], "caution": "The crystal's structure or ground state is in some doubt; see the notes after the results.", "values": {"mean_charges_e": {"Li": 0.83, "Sc": 1.36, "Co": -1.02, "Sb": -1.17}, "mean_basin_volumes_Å3": {"Li": 3.1, "Sc": 11.4, "Co": 17.6, "Sb": 27.8}}, "structure": {"cell": {"a": 6.214}, "sites": [["Li", "4a", 0, 0, 0], ["Sc", "4c", 0.25, 0.25, 0.25], ["Co", "4b", 0.5, 0.5, 0.5], ["Sb", "4d", 0.75, 0.75, 0.75]], "relaxed_in": "r²SCAN", "starting_structure": "a calculated one from the Open Quantum Materials Database"}, "ground_state": {"method": "r²SCAN", "program": "our DFT code", "energy_above_hull_meV_per_atom": 145, "magnetic_order": "none"}, "notes_on_the_results": {"notes": ["The remaining notes are on the crystal's structure and ground state.", "Without spin–orbit coupling, a narrow gap in r²SCAN of a compound of Sb, Te, Hg or Tl can be too wide as well as too narrow."]}, "run_times": {"this_property": ["Our DFT code, r²SCAN single point with Bader charges (4 atoms, 9×9×9 k-mesh): 10 s on 4 vCPUs (Intel Xeon)."]}}